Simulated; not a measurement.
{"formula": "GeTa2O6", "space_group": "Cc", "property": "dielectric response", "method": {"name": "r²SCAN perturbation theory, at 0 K", "program": "dft", "known_error": "In our tests against measurements, in r²SCAN, electronic permittivities over 5, in transition metals' compounds, were typically 16% too high (12 crystals), and static ones from 20 to 40 were 16% off (20, mostly measured at room temperature)."}, "notes": ["The indices and the reflectance, at normal incidence, hold well below the gap and above the vibrations, and the polarisability is by Clausius and Mossotti's relation. A single permittivity is a mean over directions, and the single index and the reflectance follow from the mean electronic permittivity. The principal indices are listed lowest first, and the birefringence is their spread.", "Tensors have x along a and y in the plane of a and b, and a Born tensor is that of the atom at its site's listed position, with a row for each direction of the field. An element's sites are numbered in the structure's order.", "The listed frequencies are harmonic, at Γ and transverse, with each degenerate set given once. Stability away from Γ wasn't calculated.", "The static permittivity is for a cell that keeps its shape, so it leaves out any part from a piezoelectric strain.", "The values leave out spin–orbit coupling.", "The remaining notes are on the crystal's structure and ground state.", "The gap in r²SCAN is typically 20 to 30% too narrow, by our tests."], "values": {"static_permittivity": 32.4, "electronic_permittivity": 5.27, "ionic_permittivity": 27.1, "refractive_index": 2.29, "principal_refractive_indices": [2.244, 2.264, 2.374], "birefringence": 0.13, "reflectance_below_the_gap": 0.154, "electronic_polarisability_Å3_per_formula_unit": 16.0, "static_permittivity_tensor": [[25.6, 0, 10.4], [0, 32.7, 0], [10.4, 0, 38.9]], "electronic_permittivity_tensor": [[5.32, 0, 0.3], [0, 5.13, 0], [0.3, 0, 5.35]], "born_charges_e": [{"site": "Ge", "mean": 3.02, "tensor": [[3.56, 0.37, 0.1], [0.38, 2.59, 0.26], [0.14, 0.12, 2.93]]}, {"site": "Ta1", "mean": 7.24, "tensor": [[6.69, 0.32, 0.57], [-0.38, 7.54, 0.45], [0.48, -0.56, 7.49]]}, {"site": "Ta2", "mean": 7.1, "tensor": [[6.42, 0.25, 0.34], [-0.02, 7.37, 0.12], [0.53, -0.55, 7.51]]}, {"site": "O1", "mean": -2.8, "tensor": [[-3.77, -1.25, -0.76], [-1.36, -2.05, 0.16], [-0.64, 0.93, -2.58]]}, {"site": "O2", "mean": -2.93, "tensor": [[-1.44, 0.03, -0.06], [0.3, -3.35, -2.2], [0.27, -2.44, -4.01]]}, {"site": "O3", "mean": -3.03, "tensor": [[-2.89, -1.19, -0.12], [-0.94, -3.33, -1.54], [-0.29, -1.43, -2.88]]}, {"site": "O4", "mean": -3.0, "tensor": [[-3.17, -1.2, 0.08], [-0.91, -3.03, -1.32], [-0.19, -1.16, -2.8]]}, {"site": "O5", "mean": -2.91, "tensor": [[-1.27, -0.05, 0.02], [0.06, -3.27, -2.17], [0.13, -2.5, -4.18]]}, {"site": "O6", "mean": -2.7, "tensor": [[-4.13, -2.14, -0.18], [-1.84, -2.47, 0.05], [-0.45, 0.22, -1.48]]}], "infrared_active_frequencies_cm-1": [77, 85, 92, 112, 117, 125, 128, 153, 168, 169, 176, 187, 189, 201, 211, 226, 230, 242, 246, 253, 256, 264, 266, 300, 305, 327, 337, 338, 348, 368, 387, 398, 421, 434, 448, 450, 461, 465, 465, 484, 500, 568, 577, 578, 668, 697, 712, 714, 854, 907, 936], "permittivity_that_each_adds": [0.13, 0.34, 0.07, 0.03, 0.01, 1.02, 0.47, 4.11, 0.04, 1.69, 1.85, 1.43, 0.35, 0.96, 2.22, 0.94, 0.06, 1.24, 0.86, 0.72, 1.12, 0.09, 1.85, 0.01, 0.01, 0.4, 0.83, 0.01, 0.03, 0.52, 0.01, 0.0, 0.02, 0.01, 0.08, 0.13, 0.01, 0.24, 0.6, 0.31, 1.27, 0.01, 0.04, 0.06, 0.31, 0.25, 0.23, 0.02, 0.06, 0.05, 0.0], "other_optical_frequencies_cm-1": [], "highest_polar_longitudinal_frequency_cm-1": 944}, "structure": {"cell": {"a": 16.9, "b": 4.856, "c": 5.547, "beta": 90.03}, "sites": [["Ge", "4a", 0, 0.1912, 0], ["Ta", "4a", 0.1637, 0.2474, 0.3718], ["Ta", "4a", 0.3268, 0.2544, 0.0341], ["O", "4a", 0.0618, 0.0775, 0.2991], ["O", "4a", 0.1348, 0.4578, 0.6354], ["O", "4a", 0.2103, 0.0627, 0.0495], ["O", "4a", 0.2738, 0.436, 0.3448], ["O", "4a", 0.3502, 0.044, 0.7607], ["O", "4a", 0.4235, 0.4244, 0.0804]], "relaxed_in": "r²SCAN", "starting_structure": "a guess, made by putting other elements into another crystal's structure, and relaxing or resizing it with learned potentials"}, "ground_state": {"method": "r²SCAN", "program": "dft", "energy_above_hull_meV_per_atom": 18, "magnetic_order": "none"}, "notes_on_the_results": {"notes": ["Of the 27.1 that the ions add to the mean permittivity, 4.11 comes from the vibration at 153 cm⁻¹ (kinetic energy 45% Ta, 32% O and 23% Ge) and 2.22 from that at 211 cm⁻¹ (46% O, 35% Ta and 18% Ge). The lowest vibration that adds 0.1 or more is at 77 cm⁻¹ (48% Ta and 46% Ge), and adds 0.13. The polar vibrations' mean frequency, weighted by what each adds and taken over inverse squares, is 192 cm⁻¹.", "The lowest optical vibration's kinetic energy is 48% Ta and 46% Ge, and the highest one's 99% O."]}, "run_times": {"this_property": ["r²SCAN DFPT Γ-point phonons, permittivity and Born charges with their ground state (18 atoms, 72 k-points, further k-points of its own for the field's response): 71 s on 16 vCPUs (AMD EPYC)."]}}